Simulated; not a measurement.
{"formula": "Sr2CuAu3Al4", "space_group": "P-4m2", "property": "orbital make-up of the electronic states", "method": {"name": "r²SCAN, with Löwdin's projections of the states", "program": "our DFT code", "known_error": "In our tests on 61 crystals, our DFT code and VASP agreed within 0.05 eV on a centre and 1 point on a share nine times in ten, but another choice of orbitals often changes a share by 10 to 60% of itself, and typically moves a centre by 0.1 eV, or by 0.3 for an early metal's d and 0.7 for a metal's p."}, "notes": ["Our DFT code projects the states on free atoms' orbitals, made orthogonal by Löwdin's method, and our own script averages over energy, so counts and shares are approximate.", "A shell's centre is the mean energy of the middle 80% of its filled states, over all its element's atoms, and its marks are the means around their 10% and 90% points. Its count includes its share of the bonds, so a formally empty shell has one too.", "Energies are from the Fermi level, and states are counted down to −12 eV, or −17 for Al 3p. A shell may have gaps between its marks, so its centre is a mean and needn't be a level. Weight in a distant band can pull a mark far out, and the centre too.", "Densities of states are of both spins, and are converged to about 5%, except beside narrow peaks and in dips. Those at the Fermi level are averaged over about 0.1 eV, so beside a steep edge they take in its tail.", "The rest of the states lies in shells that aren't named, such as most elements' outer s, or in no orbital, as between the atoms. Most metals' empty p shells aren't projected on, so their neighbours' counts and shares take in part of that weight.", "The empty d shell of Sr is projected on for the shares, and not for the counts.", "The d shell of Sr is wide enough to take in part of the neighbours' states, so its weight at the Fermi level can be too high.", "These states are calculated without spin–orbit coupling, which would split Au 5d."], "structure": {"cell": {"a": 4.445, "c": 10.506}, "sites": [["Sr", "2g", 0, 0.5, 0.2456], ["Cu", "1a", 0, 0, 0], ["Au", "1b", 0.5, 0.5, 0], ["Au", "2g", 0, 0.5, 0.6323], ["Al", "1c", 0.5, 0.5, 0.5], ["Al", "1d", 0, 0, 0.5], ["Al", "2g", 0, 0.5, 0.8818]], "relaxed_in": "r²SCAN", "starting_structure": "a calculated one from the Alexandria database"}, "values": {"filled_shells": {"Cu 3d": {"electrons_per_atom": 9.8, "centre_eV": -3.19, "lower_mark_eV": -3.7, "upper_mark_eV": -2.6}, "Au 5d": {"electrons_per_atom": 9.6, "centre_eV": -5.42, "lower_mark_eV": -6.3, "upper_mark_eV": -4.3}, "Al 3p": {"electrons_per_atom": 2.5, "centre_eV": -2.83, "lower_mark_eV": -6.6, "upper_mark_eV": -0.3}}, "states_at_the_fermi_level_per_eV_per_atom": 0.46, "mean_states_per_eV_per_atom_in_ranges_from_the_fermi_level": {"−1.5 to 0 eV": 0.44, "−0.3 to 0 eV": 0.52, "0 to 0.3 eV": 0.41, "0 to 1.5 eV": 0.36}, "shares_at_the_fermi_level_percent": {"Al 3p": 50, "Sr 4d": 26, "Au 5d": 6, "Cu 3d": 2, "the rest": 16}, "states_at_the_fermi_level_per_eV_per_atom_of_its_element": {"Sr 4d": 0.6, "Cu 3d": 0.11, "Au 5d": 0.094, "Al 3p": 0.58}}, "ground_state": {"method": "r²SCAN", "program": "our DFT code", "energy_above_hull_meV_per_atom": 31, "magnetic_order": "none"}, "notes_on_the_results": {"notes": ["Within 1.5 eV of the Fermi level the density of states, per eV and atom and averaged over about 0.1 eV, is highest (0.56) at −0.30 eV. Within 1.5 eV of the Fermi level it is lowest (0.30) at the upper end of that range."]}, "run_times": {"this_property": ["Our DFT code, r²SCAN single point with density of states, 2 runs (10 atoms, 256 k-points, 1,575-point k-mesh for the density of states): 28 to 29 s each on 16 vCPUs (AMD EPYC).", "Of these, the runs added for the analysis of the shells (methods run: r²SCAN) used 7.5 vCPU-minutes.", "Of these, the runs added for the analysis of the Fermi level (methods run: r²SCAN) used 7.7 vCPU-minutes.", "A calculation may also rest on runs that weren't added for it."]}}